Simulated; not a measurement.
{"material": "amorphous In₃₅Sn₃₅Mg₃₀ oxide", "family": "amorphous oxide semiconductors", "design": {"base": "In", "second": "Mg", "second_percent": 30, "third": "Sn", "third_percent": 35, "fourth": null, "fourth_percent": 0}, "nominal_atomic_percent": {"In": 13.86, "Mg": 11.88, "O": 60.4, "Sn": 13.86}, "method": "One cell of this glass, which learned potentials quenched from the melt and DFT then relaxed. One cell's values scatter about the glass's. Springs kept the hot anions from pairing. So fast a quench leaves more disorder than a real glass has, and the composition may really crystallise or unmix. VASP then calculated the cells in r²SCAN+rVV10 at one k-point, without spin. A cell counts as relaxed if no force is over 0.15 eV/Å. A learned potential proposes how the ions follow a strain or a field, and directions in which it slides are pinned. That can leave one cell's modulus a fifth too high. The moduli are Voigt's averages, an upper bound. Neighbours are counted within 1.32 times the cation's usual distance to its three nearest anions, and their means are over the cations. The mean bond length averages each kind of bond's median. The formation energy is from the elements' crystals and molecules, whose runs had their own cutoff and k-meshes, with no correction. The electrons' responses are plain r²SCAN's. ε∞ is from our DFT code, by perturbation theory on a 3×3×3 mesh, with the cells as VASP had relaxed them. The ions' part of κ is VASP's, with Born charges from a finite field at one k-point. The spectrum is VASP's, of independent electrons on a 3×3×3 mesh, with the empty bands raised by HSE06's shift. Tauc's line is fitted where α is 30,000 to 200,000 per cm, and no gap is given where it ends well below the cells' lowest transitions. The index is at 633 nm, from our DFT code's ε∞, with that spectrum's dispersion.", "check_against_measurements": {"summary": "Against measurements on dense films and bulk glasses of oxides and oxynitrides, this method's mean error, and its root-mean-square error in a change, were: density 1% low and 5% (45 cases); Young's modulus 18% low and 21% (29 cases); index 1% high and 3% (34 cases); dielectric constant κ 3% low and 37% (76 cases); Tauc gap 13% low and 23% (31 cases, and 1 with no value). Over amorphous materials of all sorts, they were 1% high and 2% for 50 bond lengths, and 1% high and 13% for 53 coordination numbers. No formation energy or thermal conductivity was compared. Those cases had ε∞ from VASP's finite field at one k-point, so the index and κ with our DFT code's ε∞ haven't been compared with measurements.", "properties": {"density": {"bar": "met", "least_change_taken_as_resolved": "12%"}, "Young's modulus": {"bar": "missed, with an error in a change of 21% (23% among films), against a bar of 11% and 64% for predicting no change", "least_change_taken_as_resolved": "26%"}, "refractive index": {"bar": "missed, with an error in a change of 4.1% among films, against a bar of 3.5% and 19% for predicting no change", "least_change_taken_as_resolved": "7%"}, "dielectric constant κ": {"bar": "missed, with an error in a change of 37% (45% among films), against a bar of 15% and 90% for predicting no change", "least_change_taken_as_resolved": "57%"}, "mean bond length": {"bar": "missed, with an error in a change of 2.7% among films, against a bar of 2% and 22% for predicting no change", "least_change_taken_as_resolved": "4%"}, "mean coordination number": {"bar": "missed, with an error in a change of 13% (15% among films), against a bar of 10% and 69% for predicting no change", "least_change_taken_as_resolved": "17%"}}}, "atoms_in_the_cell": {"In": 14, "Mg": 12, "O": 61, "Sn": 14}, "density_g_per_cm3": 5.844, "youngs_modulus_gpa": 96.252, "mean_coordination": 5.6, "mean_bond_length_angstrom": 2.097, "formation_energy_ev_per_atom": -2.023, "static_dielectric_constant": 13.853, "refractive_index": 2.049, "bulk_modulus_gpa": 90.396, "shear_modulus_gpa": 36.389, "electronic_dielectric_constant": 3.998, "hse06_gap_between_levels_at_gamma_ev": 2.542, "failures": [], "structure_from_the_learned_potential": {"cubic_cell_side_angstrom": 10.89, "positions_angstrom": {"In": [[9.372, 3.764, 10.859], [5.988, 3.669, 6.595], [3.642, 1.038, 5.494], [8.031, 10.409, 3.22], [2.47, 6.193, 8.334], [8.437, 9.371, 8.699], [7.621, 6.027, 9.562], [9.978, 10.721, 0.712], [2.175, 0.083, 2.778], [0.487, 1.815, 5.169], [5.402, 0.706, 8.188], [5.763, 8.952, 5.026], [7.769, 0.88, 5.932], [0.118, 5.856, 4.898]], "Mg": [[0.037, 8.185, 2.885], [8.634, 3.465, 4.595], [2.247, 8.511, 0.981], [1.916, 3.441, 10.612], [7.903, 2.18, 1.878], [5.626, 5.913, 3.942], [7.941, 6.15, 6.082], [0.528, 9.245, 9.582], [5.42, 6.585, 7.446], [2.765, 0.266, 10.524], [7.965, 2.261, 8.554], [5.376, 8.241, 2.082]], "O": [[0.335, 4.344, 0.724], [8.2, 1.591, 3.89], [2.221, 5.992, 4.278], [2.006, 8.911, 2.972], [0.765, 7.244, 1.335], [5.947, 2.759, 8.514], [2.297, 2.866, 1.785], [7.496, 0.326, 8.107], [4.922, 1.03, 10.315], [6.231, 7.099, 5.76], [9.647, 5.181, 6.333], [3.364, 0.718, 7.56], [8.758, 3.896, 2.232], [1.207, 7.399, 9.476], [1.388, 4.616, 9.133], [9.767, 9.67, 2.487], [7.602, 0.351, 1.299], [8.807, 5.991, 0.569], [7.987, 2.874, 6.495], [9.965, 10.877, 9.441], [6.251, 5.002, 10.791], [1.117, 10.121, 0.439], [5.611, 1.495, 6.114], [0.626, 8.091, 5.047], [2.483, 2.806, 4.904], [9.661, 8.471, 10.239], [0.513, 1.226, 3.15], [4.444, 4.975, 2.296], [4.01, 7.551, 0.771], [2.933, 7.704, 6.805], [9.738, 6.72, 3.509], [9.973, 0.596, 6.39], [5.622, 2.345, 1.665], [5.982, 9.297, 0.38], [9.829, 2.843, 8.888], [4.476, 7.619, 3.826], [3.936, 1.16, 3.447], [3.824, 3.953, 10.528], [5.133, 9.425, 7.91], [4.158, 5.003, 7.082], [3.598, 10.501, 1.299], [5.941, 9.914, 3.016], [4.784, 4.091, 4.651], [0.76, 2.628, 7.07], [7.631, 2.674, 10.559], [1.088, 10.076, 7.853], [1.358, 5.304, 6.618], [10.697, 3.687, 4.163], [9.673, 5.481, 9.23], [6.621, 6.823, 2.418], [3.149, 9.417, 9.576], [1.614, 1.662, 9.841], [3.829, 9.717, 5.463], [4.404, 6.652, 9.233], [7.629, 9.842, 5.203], [9.484, 8.558, 7.096], [1.487, 10.801, 5.251], [9.927, 1.922, 1.057], [6.884, 7.877, 9.03], [7.511, 5.073, 4.392], [6.964, 5.348, 7.658]], "Sn": [[4.998, 8.532, 9.783], [10.846, 9.646, 6.172], [0.273, 3.021, 2.273], [2.97, 4.607, 5.558], [5.546, 0.178, 1.298], [10.622, 6.688, 10.683], [10.769, 4.378, 7.811], [4.022, 3.091, 2.854], [0.272, 1.264, 8.467], [5.641, 2.998, 10.493], [4.448, 5.675, 0.424], [2.703, 8.007, 4.644], [3.099, 9.61, 7.504], [8.263, 5.802, 2.561]]}}, "structure_relaxed_by_dft": {"cubic_cell_side_angstrom": 10.883, "positions_angstrom": {"In": [[9.369, 3.76, 10.841], [5.999, 3.68, 6.593], [3.648, 1.05, 5.496], [8.017, 10.398, 3.21], [2.483, 6.178, 8.331], [8.422, 9.359, 8.699], [7.636, 6.046, 9.561], [10.007, 10.753, 0.73], [2.179, 0.063, 2.822], [0.48, 1.816, 5.159], [5.394, 0.711, 8.188], [5.759, 8.95, 5.042], [7.762, 0.88, 5.929], [0.12, 5.85, 4.892]], "Mg": [[0.031, 8.177, 2.875], [8.625, 3.467, 4.582], [2.239, 8.493, 0.968], [1.922, 3.449, 10.607], [7.896, 2.186, 1.872], [5.619, 5.912, 3.942], [7.936, 6.141, 6.078], [0.496, 9.206, 9.555], [5.441, 6.59, 7.463], [2.753, 0.258, 10.53], [7.958, 2.262, 8.554], [5.36, 8.245, 2.092]], "O": [[0.338, 4.376, 0.716], [8.189, 1.591, 3.884], [2.224, 5.978, 4.263], [1.999, 8.885, 2.966], [0.769, 7.222, 1.344], [5.941, 2.765, 8.509], [2.298, 2.917, 1.783], [7.491, 0.323, 8.106], [4.91, 1.037, 10.313], [6.226, 7.089, 5.761], [9.636, 5.168, 6.318], [3.355, 0.725, 7.555], [8.763, 3.886, 2.26], [1.242, 7.382, 9.497], [1.38, 4.607, 9.126], [9.763, 9.668, 2.485], [7.599, 0.357, 1.293], [8.803, 5.965, 0.571], [7.997, 2.879, 6.495], [9.959, 10.847, 9.445], [6.251, 5.01, 10.782], [1.113, 10.086, 0.411], [5.614, 1.5, 6.11], [0.617, 8.071, 5.04], [2.477, 2.809, 4.908], [9.646, 8.391, 10.193], [0.527, 1.243, 3.131], [4.443, 4.978, 2.301], [4.005, 7.556, 0.777], [2.915, 7.701, 6.794], [9.723, 6.714, 3.504], [9.958, 0.592, 6.367], [5.608, 2.356, 1.663], [5.971, 9.295, 0.384], [9.825, 2.825, 8.884], [4.478, 7.61, 3.831], [3.937, 1.172, 3.448], [3.823, 3.972, 10.521], [5.133, 9.426, 7.886], [4.156, 5.016, 7.087], [3.587, 10.498, 1.313], [5.928, 9.912, 3.022], [4.787, 4.085, 4.654], [0.761, 2.612, 7.067], [7.623, 2.677, 10.56], [1.077, 10.062, 7.832], [1.359, 5.294, 6.615], [10.698, 3.699, 4.168], [9.672, 5.463, 9.211], [6.599, 6.805, 2.398], [3.153, 9.42, 9.563], [1.604, 1.663, 9.854], [3.816, 9.718, 5.45], [4.405, 6.655, 9.235], [7.632, 9.831, 5.202], [9.496, 8.537, 7.109], [1.483, 10.795, 5.22], [9.934, 1.949, 1.048], [6.867, 7.872, 9.015], [7.491, 5.072, 4.389], [6.971, 5.344, 7.662]], "Sn": [[4.992, 8.539, 9.772], [10.824, 9.636, 6.149], [0.277, 3.05, 2.273], [2.972, 4.609, 5.559], [5.538, 0.185, 1.3], [10.64, 6.635, 10.68], [10.758, 4.362, 7.798], [4.02, 3.098, 2.856], [0.272, 1.249, 8.469], [5.632, 3.007, 10.484], [4.46, 5.685, 0.438], [2.701, 7.995, 4.64], [3.095, 9.606, 7.494], [8.25, 5.793, 2.554]]}}, "run_times": ["r²SCAN response to a field in our DFT code, 4 runs (101 atoms): 27 to 35 s each on one H100."]}